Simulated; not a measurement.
{"formula": "BaMn2Fe4O11", "space_group": "Cc", "property": "electric field gradients and quadrupole couplings", "method": {"name": "r²SCAN+U (U = 1.7 eV on Mn and 2.5 eV on Fe)", "program": "dft", "known_error": "In our tests on 74 crystals, none a known magnet or with a U, 83 quadrupole couplings lay typically 10% from the measured ones, but small ones can be far off, and in four salts with nearly degenerate d orbitals Fe's Mössbauer splittings were mostly 1.6 to 3 times too large."}, "notes": ["The gradients are for atoms at rest. Vzz is the tensor's principal value of largest size. A coupling is the size of eQVzz/h, for the isotope's tabulated quadrupole moment Q (Stone, IAEA, INDC(NDS)-0833, 2021). A site's number counts its element's sites in the structure's order.", "The gradients are those of the magnetic state, whose order, uneven filling of the orbitals or slight distortion can give a site a gradient or an asymmetry that the structure's symmetry forbids. Where it makes a site's atoms differ, the largest is given. An NQR line leaves out the hyperfine field of that order, which would split it.", "The remaining notes are on the crystal's structure and ground state.", "In our tests on oxides, the gap in r²SCAN with a U missed measured ones by 0.5 eV on average, and was about as often too wide as too narrow.", "r²SCAN+U can choose the wrong magnetic order, or give one to a crystal that really has none."], "caution": "Some of these results are doubtful; see the notes after them.", "structure": {"cell": {"a": 5.809, "b": 10.02, "c": 13.482, "beta": 89.91}, "sites": [["Ba", "4a", -0.0014, 0.1654, 0.0003], ["Mn", "4a", 0.0003, 0.001, 0.7475], ["Mn", "4a", 0.248, 0.2488, 0.7475], ["Fe", "4a", 0.007, 0.4969, 0.8928], ["Fe", "4a", 0.2522, 0.2511, 0.2463], ["Fe", "4a", 0.4927, 0.0026, 0.6021], ["Fe", "4a", 0.4984, 0.333, 0.978], ["O", "4a", -0.0003, 0.3492, 0.4967], ["O", "4a", 0.011, 0.3241, 0.8255], ["O", "4a", 0.014, 0.1619, 0.6726], ["O", "4a", 0.2264, 0.4228, 1.0013], ["O", "4a", 0.2319, 0.0822, 0.17], ["O", "4a", 0.2343, 0.0881, 0.8237], ["O", "4a", 0.265, 0.4115, 0.6726], ["O", "4a", 0.2688, 0.4182, 0.326], ["O", "4a", 0.2731, 0.0772, 0.4927], ["O", "4a", 0.4888, 0.1747, 0.6706], ["O", "4a", 0.4883, 0.3365, 0.826]], "relaxed_in": "r²SCAN+U (U = 1.7 eV on Mn and 2.5 eV on Fe)", "starting_structure": "a calculated one from the Materials Project"}, "values": {"sites": {"Ba": {"Vzz_1e21_V_per_m2": -6.82, "asymmetry": 0.05, "isotope": "137Ba", "quadrupole_coupling_size_MHz": 38.9, "highest_NQR_line_MHz": 19.5}, "Mn1": {"Vzz_1e21_V_per_m2": 3.78, "asymmetry": 0.88, "Vzz_axis": "at 89° to its shortest bond (to O)", "isotope": "55Mn", "quadrupole_coupling_size_MHz": 30.2, "highest_NQR_line_MHz": 8.14}, "Mn2": {"Vzz_1e21_V_per_m2": 4.05, "asymmetry": 0.85, "Vzz_axis": "at 89° to its shortest bond (to O)", "isotope": "55Mn", "quadrupole_coupling_size_MHz": 32.3, "highest_NQR_line_MHz": 8.76}, "Fe1": {"Vzz_1e21_V_per_m2": 2.83, "asymmetry": 0.29}, "Fe2": {"Vzz_1e21_V_per_m2": 5.04, "asymmetry": 0.06}, "Fe3": {"Vzz_1e21_V_per_m2": 2.82, "asymmetry": 0.31}, "Fe4": {"Vzz_1e21_V_per_m2": 12.3, "asymmetry": 0.04}, "O1": {"Vzz_1e21_V_per_m2": -4.38, "asymmetry": 0.85, "isotope": "17O", "quadrupole_coupling_size_MHz": 2.71, "highest_NQR_line_MHz": 0.735}, "O2": {"Vzz_1e21_V_per_m2": -6.49, "asymmetry": 0.76, "isotope": "17O", "quadrupole_coupling_size_MHz": 4.01, "highest_NQR_line_MHz": 1.1}, "O3": {"Vzz_1e21_V_per_m2": -5.66, "asymmetry": 0.45, "isotope": "17O", "quadrupole_coupling_size_MHz": 3.5, "highest_NQR_line_MHz": 1.01}, "O4": {"Vzz_1e21_V_per_m2": -4.45, "asymmetry": 0.89, "isotope": "17O", "quadrupole_coupling_size_MHz": 2.76, "highest_NQR_line_MHz": 0.742}, "O5": {"Vzz_1e21_V_per_m2": -6.52, "asymmetry": 0.77, "isotope": "17O", "quadrupole_coupling_size_MHz": 4.04, "highest_NQR_line_MHz": 1.11}, "O6": {"Vzz_1e21_V_per_m2": -9.01, "asymmetry": 0.06, "isotope": "17O", "quadrupole_coupling_size_MHz": 5.58, "highest_NQR_line_MHz": 1.67}, "O7": {"Vzz_1e21_V_per_m2": -9.05, "asymmetry": 0.11, "isotope": "17O", "quadrupole_coupling_size_MHz": 5.6, "highest_NQR_line_MHz": 1.68}, "O8": {"Vzz_1e21_V_per_m2": -6.47, "asymmetry": 0.81, "isotope": "17O", "quadrupole_coupling_size_MHz": 4.01, "highest_NQR_line_MHz": 1.09}, "O9": {"Vzz_1e21_V_per_m2": -4.42, "asymmetry": 0.96, "isotope": "17O", "quadrupole_coupling_size_MHz": 2.74, "highest_NQR_line_MHz": 0.729}, "O10": {"Vzz_1e21_V_per_m2": -6.53, "asymmetry": 0.72, "isotope": "17O", "quadrupole_coupling_size_MHz": 4.04, "highest_NQR_line_MHz": 1.12}, "O11": {"Vzz_1e21_V_per_m2": -4.5, "asymmetry": 0.05, "isotope": "17O", "quadrupole_coupling_size_MHz": 2.78, "highest_NQR_line_MHz": 0.835}}}, "ground_state": {"method": "r²SCAN+U", "program": "dft", "energy_above_hull_meV_per_atom": 0, "magnetic_order": "ferrimagnetic"}, "notes_on_the_results": {"notes": ["By Löwdin's projections, Mn1's d orbitals hold 4.97 electrons, and dxy + dx²−y² − (dxz + dyz)/2 − dz² is +0.06, with z along the axis of Vzz; Mn2's d orbitals hold 4.97 electrons, and dxy + dx²−y² − (dxz + dyz)/2 − dz² is +0.06, with z along the axis of Vzz. These counts move charge from anions to cations, so they compare only between sites with like neighbours, and to about 0.03 electron. A positive imbalance makes Vzz more positive, but uneven p orbitals, which aren't counted, often outweigh it.", "Where the asymmetry is near 1, Vzz's sign and axis say little."]}, "run_times": {"this_property": ["r²SCAN+U single point with electric field gradients (36 atoms, 120 k-points, spin-polarised): 79 s on 16 vCPUs (AMD EPYC).", "r²SCAN+U single point (36 atoms, 120 k-points, spin-polarised): 96 s on 16 vCPUs (AMD EPYC).", "Together these used 47 vCPU-minutes."]}}